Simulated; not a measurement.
{"material": "amorphous Ta₀.₉Ge₀.₁O₂.₄₅ on Si", "family": "amorphous insulators on silicon, germanium and other cubic channels", "design": {"channel": "Si", "host": "Ta", "guest": "Ge", "share": 0.1, "nitrogen": 0}, "what": "one periodic stack of amorphous Ta₀.₉Ge₀.₁O₂.₄₅ and Si(001), with two interfaces", "formula": "Ta28Ge3O92Si88", "method": "A stack is periodic, with two abrupt interfaces on Si(001), and has no native oxide, interlayer, hydrogen or fixed charge. The insulator has just enough extra anions to take the electrons of the faces' cut bonds. The insulator was melted and quenched between the faces by the learned potential PET-MAD, with every mass set to 25 u, under restraints that keep the channel whole, its back bonds free of anions, the anions apart and the film unpolarised. Then r²SCAN relaxed it for up to about eight steps at one k-point, with the channel's inner planes held, and lined up the two sides by the potentials at their atoms. The insulator's edges are medians over 6 cells of the glass alone, which PET-MAD quenched and r²SCAN relaxed. They are from PBE0 with 1/ε∞ of exact exchange, in one snapshot of PET-MAD's zero-point and 300 K vibrations. The channel's edges are HSE06's at r²SCAN's lattice, with the valence edge raised as spin–orbit coupling raises r²SCAN's. The code is our DFT code, but for the channel's lattice and spin–orbit shift and the glass's ε∞, which are VASP's.", "check_against_measurements": {"summary": "This method failed its check, against internal photoemission from one group on 12 channels and photoemission from seven groups on silicon. Between channels, a change in the insulator's conduction edge over the channel's valence edge was 0.68 eV off (root mean square), where 0.5 was allowed and predicting no change gives 0.70. A change of insulator was 0.69 eV off for electrons, against 0.64, and 0.87 for holes, against 0.92. Without silica, both were about twice as far off as predicting no change. Against internal photoemission, the conduction edges of insulators other than silica lay 0.5 eV too low on silicon, on average, and 0.5 eV too high on germanium. Barriers for holes were 0.7 eV too high on average, and Al₂O₃'s and HfO₂'s on silicon 0.9 to 2.3 eV too high. Nine of the alloy channels weren't compared, SiGe among them. The channel's gap, which the barrier for electrons subtracts, is unchecked, as are the density, the permittivity and the bonds.", "properties": {}}, "caveats": ["The potential feels no long-range field, and it sets where the ions near the interface end up, and so the interface's dipole. Melting eight pairs again in r²SCAN moved their mean barriers by up to 0.7 eV, and the standard errors leave that out.", "A stack has a gap if r²SCAN gives it over 0.3 eV at its one k-point. The others are averaged in, and the mean is unsound if they are the majority.", "By our own rule, a cell is partly crystallised if its cations' strongest Bragg peak is over half a perfect crystal's. Glassy ones have 0.15 to 0.4 of it, and some lie between.", "The hybrid's gaps of these glasses can miss those of real films by about 2 eV either way. Silica's is 9.9 eV against a measured 8.9 (Afanas'ev and Stesmans, 2000)."], "against_photoemission": "This very pair wasn't compared. In the check's Ta₂O₅ on Si, the barrier for holes is 0.53 eV above one group's measured value. This design may miss by another amount.", "this_stack": {"electron_barrier_ev": null, "hole_barrier_ev": null, "r2scan_gap_at_one_k_point_ev": 0.068}, "mean_of_all_stacks": {"electron_barrier_ev": null, "hole_barrier_ev": null, "percent_with_a_gap": 10.0}, "partly_crystallised": false, "strongest_bragg_peak_of_the_cations": 0.221, "mean_atom_of_the_channel_faces": {"bonds_to_insulator_anions": 2.062, "bonds_to_insulator_cations": 0.062, "bonds_along_the_face": 0.0, "share_with_under_four_bonds": 0.0}, "largest_force_left_ev_angstrom": 0.1, "quench_ps": 14.1, "structure_from_learned_potential": {"lattice_angstrom": [[10.88, 0.0, 0.0], [0.0, 10.88, 0.0], [0.0, 0.0, 31.632]], "sites_fractional": [["Si", 0.022, 0.0228, 0.4306], ["Si", 0.228, 0.229, 0.4312], ["Si", 0.0161, 0.5178, 0.4286], ["Si", 0.2222, 0.7309, 0.4334], ["Si", 0.5181, 0.021, 0.4362], ["Si", 0.7291, 0.2295, 0.4285], ["Si", 0.5225, 0.5191, 0.43], ["Si", 0.724, 0.7263, 0.4268], ["Si", 0.1234, 0.3715, 0.3874], ["Si", 0.3742, 0.1219, 0.3901], ["Si", 0.1258, 0.8767, 0.3885], ["Si", 0.3736, 0.6281, 0.3901], ["Si", 0.6252, 0.3759, 0.3867], ["Si", 0.8772, 0.1253, 0.3872], ["Si", 0.6159, 0.8753, 0.3886], ["Si", 0.8717, 0.6226, 0.3861], ["Si", 0.9985, 0.2506, 0.3438], ["Si", 0.2523, 0.9988, 0.3451], ["Si", 0.9993, 0.7519, 0.3448], ["Si", 0.2514, 0.4998, 0.3456], ["Si", 0.4969, 0.2488, 0.3453], ["Si", 0.7488, 0.9973, 0.3454], ["Si", 0.4955, 0.7503, 0.3447], ["Si", 0.7504, 0.4972, 0.3433], ["Si", 0.125, 0.125, 0.3009], ["Si", 0.375, 0.375, 0.3009], ["Si", 0.125, 0.625, 0.3009], ["Si", 0.375, 0.875, 0.3009], ["Si", 0.625, 0.125, 0.3009], ["Si", 0.875, 0.375, 0.3009], ["Si", 0.625, 0.625, 0.3009], ["Si", 0.875, 0.875, 0.3009], ["Si", 0.0, 0.0, 0.258], ["Si", 0.25, 0.25, 0.258], ["Si", 0.0, 0.5, 0.258], ["Si", 0.25, 0.75, 0.258], ["Si", 0.5, 0.0, 0.258], ["Si", 0.75, 0.25, 0.258], ["Si", 0.5, 0.5, 0.258], ["Si", 0.75, 0.75, 0.258], ["Si", 0.125, 0.375, 0.215], ["Si", 0.375, 0.125, 0.215], ["Si", 0.125, 0.875, 0.215], ["Si", 0.375, 0.625, 0.215], ["Si", 0.625, 0.375, 0.215], ["Si", 0.875, 0.125, 0.215], ["Si", 0.625, 0.875, 0.215], ["Si", 0.875, 0.625, 0.215], ["Si", 0.0, 0.25, 0.172], ["Si", 0.25, 0.0, 0.172], ["Si", 0.0, 0.75, 0.172], ["Si", 0.25, 0.5, 0.172], ["Si", 0.5, 0.25, 0.172], ["Si", 0.75, 0.0, 0.172], ["Si", 0.5, 0.75, 0.172], ["Si", 0.75, 0.5, 0.172], ["Si", 0.125, 0.125, 0.129], ["Si", 0.375, 0.375, 0.129], ["Si", 0.125, 0.625, 0.129], ["Si", 0.375, 0.875, 0.129], ["Si", 0.625, 0.125, 0.129], ["Si", 0.875, 0.375, 0.129], ["Si", 0.625, 0.625, 0.129], ["Si", 0.875, 0.875, 0.129], ["Si", 0.0041, 0.0016, 0.0855], ["Si", 0.2479, 0.2521, 0.0832], ["Si", 0.0042, 0.4987, 0.0848], ["Si", 0.2541, 0.7456, 0.0852], ["Si", 0.4977, 0.0071, 0.0856], ["Si", 0.7471, 0.2495, 0.085], ["Si", 0.504, 0.4969, 0.0855], ["Si", 0.7464, 0.7517, 0.0877], ["Si", 0.1291, 0.3807, 0.0366], ["Si", 0.383, 0.1363, 0.0405], ["Si", 0.1317, 0.8748, 0.0433], ["Si", 0.3879, 0.6258, 0.0417], ["Si", 0.6145, 0.364, 0.0405], ["Si", 0.8825, 0.1328, 0.0427], ["Si", 0.628, 0.8815, 0.0451], ["Si", 0.8705, 0.6264, 0.0465], ["Si", 0.966, 0.286, 0.9956], ["Si", 0.2755, 0.9862, 0.0008], ["Si", 0.9842, 0.7616, 0.0038], ["Si", 0.2879, 0.4866, 0.9961], ["Si", 0.4873, 0.2715, 0.9779], ["Si", 0.784, 0.9765, 0.0053], ["Si", 0.4859, 0.7841, 0.0001], ["Si", 0.7556, 0.4896, 0.0041], ["O", 0.0774, 0.4592, 0.9168], ["Ta", 0.6033, 0.6924, 0.8048], ["O", 0.4525, 0.1465, 0.9489], ["Ta", 0.0064, 0.6985, 0.5885], ["O", 0.2383, 0.7491, 0.7674], ["O", 0.615, 0.7428, 0.862], ["O", 0.4195, 0.674, 0.8085], ["O", 0.8755, 0.2231, 0.68], ["O", 0.543, 0.8607, 0.6009], ["O", 0.9267, 0.5406, 0.5735], ["Ta", 0.8369, 0.899, 0.5116], ["O", 0.9938, 0.6561, 0.8772], ["O", 0.6604, 0.0464, 0.8857], ["O", 0.7857, 0.7761, 0.9145], ["O", 0.2093, 0.031, 0.9568], ["O", 0.9738, 0.4731, 0.4757], ["O", 0.2885, 0.2923, 0.4722], ["O", 0.6718, 0.8933, 0.5307], ["O", 0.1239, 0.1266, 0.4449], ["O", 0.6631, 0.1446, 0.6341], ["O", 0.8269, 0.9548, 0.6882], ["Ta", 0.361, 0.6242, 0.7488], ["O", 0.961, 0.453, 0.695], ["O", 0.4312, 0.4734, 0.7045], ["Ta", 0.1311, 0.6269, 0.9153], ["O", 0.5922, 0.3086, 0.9414], ["O", 0.7188, 0.2061, 0.7339], ["Ta", 0.7401, 0.415, 0.8413], ["Ta", 0.7973, 0.9483, 0.9055], ["Ta", 0.0736, 0.6986, 0.7634], ["O", 0.4912, 0.5593, 0.9001], ["O", 0.9393, 0.3039, 0.5422], ["Ta", 0.024, 0.4563, 0.5331], ["O", 0.8263, 0.8945, 0.848], ["Ge", 0.5492, 0.0038, 0.7876], ["O", 0.9887, 0.7652, 0.8074], ["Ta", 0.5558, 0.2267, 0.5907], ["O", 0.3769, 0.3752, 0.9787], ["O", 0.4816, 0.9893, 0.484], ["O", 0.2027, 0.365, 0.7172], ["O", 0.1616, 0.8211, 0.9062], ["O", 0.6983, 0.555, 0.9625], ["O", 0.2494, 0.2195, 0.7881], ["Ta", 0.8565, 0.7213, 0.8515], ["O", 0.3453, 0.577, 0.5278], ["O", 0.7642, 0.562, 0.8783], ["O", 0.4741, 0.311, 0.6373], ["O", 0.6021, 0.8484, 0.7799], ["Ge", 0.0187, 0.3195, 0.899], ["O", 0.5547, 0.5987, 0.753], ["O", 0.2199, 0.0289, 0.8544], ["O", 0.626, 0.622, 0.4434], ["O", 0.63, 0.121, 0.4377], ["O", 0.1226, 0.6193, 0.4367], ["Ta", 0.8408, 0.3401, 0.7271], ["Ta", 0.5178, 0.9643, 0.5463], ["O", 0.578, 0.5054, 0.8279], ["Ta", 0.7871, 0.2201, 0.5329], ["O", 0.032, 0.6912, 0.9626], ["O", 0.7761, 0.6513, 0.8025], ["O", 0.4424, 0.7089, 0.6991], ["Ta", 0.6101, 0.5846, 0.6947], ["Ta", 0.4494, 0.7598, 0.6354], ["O", 0.0896, 0.6078, 0.633], ["O", 0.3964, 0.9732, 0.7594], ["O", 0.888, 0.8731, 0.992], ["Ta", 0.3518, 0.3423, 0.6777], ["O", 0.2567, 0.6014, 0.8716], ["Ta", 0.1169, 0.4954, 0.6761], ["O", 0.4517, 0.0854, 0.5853], ["Ta", 0.263, 0.7307, 0.5419], ["Ta", 0.2576, 0.2099, 0.8469], ["O", 0.9626, 0.0003, 0.9083], ["Ta", 0.4155, 0.0147, 0.7032], ["O", 0.9592, 0.9628, 0.4716], ["O", 0.6393, 0.2878, 0.8594], ["O", 0.8536, 0.0617, 0.5377], ["O", 0.7042, 0.3162, 0.5741], ["O", 0.9087, 0.7896, 0.5462], ["O", 0.729, 0.711, 0.6975], ["O", 0.3766, 0.8637, 0.5422], ["O", 0.3078, 0.4864, 0.7846], ["O", 0.1085, 0.6211, 0.5377], ["O", 0.583, 0.0245, 0.7041], ["O", 0.3517, 0.1727, 0.6958], ["Ta", 0.7451, 0.1089, 0.6841], ["O", 0.4491, 0.3301, 0.553], ["O", 0.9906, 0.2959, 0.7587], ["O", 0.2506, 0.5781, 0.9582], ["O", 0.3637, 0.9042, 0.6623], ["O", 0.423, 0.1451, 0.8625], ["O", 0.6228, 0.1309, 0.5389], ["O", 0.7839, 0.3951, 0.7846], ["O", 0.1302, 0.1982, 0.8919], ["O", 0.5631, 0.6183, 0.6386], ["O", 0.8851, 0.3404, 0.868], ["Ta", 0.5548, 0.179, 0.8981], ["O", 0.1392, 0.8092, 0.5772], ["O", 0.7723, 0.2723, 0.4758], ["O", 0.5497, 0.7531, 0.9548], ["O", 0.3762, 0.8804, 0.9886], ["O", 0.7135, 0.4482, 0.6997], ["O", 0.3366, 0.6923, 0.6006], ["O", 0.2046, 0.6034, 0.7115], ["O", 0.0616, 0.5321, 0.776], ["O", 0.7365, 0.0181, 0.959], ["O", 0.7896, 0.7914, 0.4662], ["Ge", 0.8588, 0.7972, 0.6829], ["O", 0.3556, 0.361, 0.8602], ["Ta", 0.6308, 0.6454, 0.9164], ["Ta", 0.1391, 0.3663, 0.7774], ["Ta", 0.3505, 0.4078, 0.5147], ["O", 0.1272, 0.3493, 0.8367], ["O", 0.8648, 0.3952, 0.9918], ["O", 0.2299, 0.4019, 0.6404], ["O", 0.9814, 0.7536, 0.7159], ["Ta", 0.395, 0.5227, 0.8482], ["O", 0.1838, 0.3919, 0.5378], ["Ta", 0.138, 0.9865, 0.9045], ["O", 0.901, 0.771, 0.6311], ["O", 0.4702, 0.4509, 0.4713], ["O", 0.2474, 0.7727, 0.4813], ["O", 0.9784, 0.241, 0.9474]]}, "structure_after_r2scan": {"lattice_angstrom": [[10.88, 0.0, 0.0], [0.0, 10.88, 0.0], [0.0, 0.0, 31.632]], "sites_fractional": [["Si", 0.0198, 0.0227, 0.4296], ["Si", 0.2252, 0.2273, 0.4296], ["Si", 0.0145, 0.5164, 0.4266], ["Si", 0.2185, 0.7292, 0.432], ["Si", 0.5159, 0.021, 0.4346], ["Si", 0.726, 0.2283, 0.4275], ["Si", 0.5211, 0.5181, 0.4298], ["Si", 0.7229, 0.7237, 0.4269], ["Si", 0.1223, 0.3708, 0.3864], ["Si", 0.3726, 0.1215, 0.3893], ["Si", 0.1231, 0.8759, 0.388], ["Si", 0.3723, 0.6273, 0.3903], ["Si", 0.6225, 0.3754, 0.3865], ["Si", 0.8752, 0.1254, 0.3869], ["Si", 0.6157, 0.8741, 0.389], ["Si", 0.8696, 0.6224, 0.3856], ["Si", 0.9974, 0.2493, 0.3432], ["Si", 0.2508, 0.9975, 0.3446], ["Si", 0.998, 0.7506, 0.3443], ["Si", 0.2511, 0.4996, 0.3452], ["Si", 0.4962, 0.2479, 0.3447], ["Si", 0.7477, 0.9966, 0.3452], ["Si", 0.4952, 0.7494, 0.3448], ["Si", 0.7489, 0.496, 0.343], ["Si", 0.125, 0.125, 0.3009], ["Si", 0.375, 0.375, 0.3009], ["Si", 0.125, 0.625, 0.3009], ["Si", 0.375, 0.875, 0.3009], ["Si", 0.625, 0.125, 0.3009], ["Si", 0.875, 0.375, 0.3009], ["Si", 0.625, 0.625, 0.3009], ["Si", 0.875, 0.875, 0.3009], ["Si", 0.0, 0.0, 0.258], ["Si", 0.25, 0.25, 0.258], ["Si", 0.0, 0.5, 0.258], ["Si", 0.25, 0.75, 0.258], ["Si", 0.5, 0.0, 0.258], ["Si", 0.75, 0.25, 0.258], ["Si", 0.5, 0.5, 0.258], ["Si", 0.75, 0.75, 0.258], ["Si", 0.125, 0.375, 0.215], ["Si", 0.375, 0.125, 0.215], ["Si", 0.125, 0.875, 0.215], ["Si", 0.375, 0.625, 0.215], ["Si", 0.625, 0.375, 0.215], ["Si", 0.875, 0.125, 0.215], ["Si", 0.625, 0.875, 0.215], ["Si", 0.875, 0.625, 0.215], ["Si", 0.0, 0.25, 0.172], ["Si", 0.25, 0.0, 0.172], ["Si", 0.0, 0.75, 0.172], ["Si", 0.25, 0.5, 0.172], ["Si", 0.5, 0.25, 0.172], ["Si", 0.75, 0.0, 0.172], ["Si", 0.5, 0.75, 0.172], ["Si", 0.75, 0.5, 0.172], ["Si", 0.125, 0.125, 0.129], ["Si", 0.375, 0.375, 0.129], ["Si", 0.125, 0.625, 0.129], ["Si", 0.375, 0.875, 0.129], ["Si", 0.625, 0.125, 0.129], ["Si", 0.875, 0.375, 0.129], ["Si", 0.625, 0.625, 0.129], ["Si", 0.875, 0.875, 0.129], ["Si", 0.0039, 0.0025, 0.0852], ["Si", 0.244, 0.2578, 0.0836], ["Si", 0.004, 0.4983, 0.0848], ["Si", 0.2547, 0.7462, 0.0856], ["Si", 0.5025, 0.0028, 0.0863], ["Si", 0.749, 0.2471, 0.0844], ["Si", 0.503, 0.4974, 0.0854], ["Si", 0.7465, 0.7519, 0.0879], ["Si", 0.1272, 0.3824, 0.0352], ["Si", 0.3665, 0.1205, 0.0463], ["Si", 0.1302, 0.8729, 0.0439], ["Si", 0.388, 0.6278, 0.0419], ["Si", 0.6153, 0.3643, 0.0408], ["Si", 0.8843, 0.133, 0.041], ["Si", 0.6296, 0.8799, 0.0439], ["Si", 0.8707, 0.6267, 0.0472], ["Si", 0.9651, 0.2879, 0.9939], ["Si", 0.2729, 0.9798, 0.0007], ["Si", 0.9846, 0.7597, 0.0049], ["Si", 0.2884, 0.4891, 0.9973], ["Si", 0.5095, 0.3001, 0.977], ["Si", 0.7862, 0.9754, 0.005], ["Si", 0.4867, 0.7829, 1.0], ["Si", 0.7566, 0.4926, 0.0051], ["O", 0.0759, 0.4615, 0.9149], ["Ta", 0.6067, 0.6851, 0.8025], ["O", 0.4886, 0.158, 0.9592], ["Ta", 0.0007, 0.6946, 0.5872], ["O", 0.2357, 0.7411, 0.7676], ["O", 0.625, 0.738, 0.8596], ["O", 0.422, 0.6739, 0.8077], ["O", 0.875, 0.2159, 0.6796], ["O", 0.5398, 0.8545, 0.5987], ["O", 0.9205, 0.5405, 0.5713], ["Ta", 0.8347, 0.8992, 0.5105], ["O", 0.9905, 0.6632, 0.8792], ["O", 0.6643, 0.0499, 0.8856], ["O", 0.7826, 0.7766, 0.9148], ["O", 0.2127, 0.0319, 0.9569], ["O", 0.9689, 0.4686, 0.4734], ["O", 0.2866, 0.2896, 0.4709], ["O", 0.6674, 0.8944, 0.5282], ["O", 0.1218, 0.1258, 0.4444], ["O", 0.6634, 0.1416, 0.6318], ["O", 0.8232, 0.9472, 0.6876], ["Ta", 0.3585, 0.6187, 0.7481], ["O", 0.9591, 0.4452, 0.6956], ["O", 0.4288, 0.4638, 0.7042], ["Ta", 0.1315, 0.6276, 0.9159], ["O", 0.5891, 0.3372, 0.9345], ["O", 0.7128, 0.2009, 0.7315], ["Ta", 0.7378, 0.4118, 0.8404], ["Ta", 0.7986, 0.9487, 0.9046], ["Ta", 0.0709, 0.6902, 0.7629], ["O", 0.4895, 0.5658, 0.8986], ["O", 0.9328, 0.305, 0.5423], ["Ta", 0.0186, 0.4548, 0.5306], ["O", 0.8267, 0.8908, 0.8474], ["Ge", 0.5404, 0.991, 0.7884], ["O", 0.9857, 0.7559, 0.8067], ["Ta", 0.5505, 0.2244, 0.5889], ["O", 0.3809, 0.3778, 0.9812], ["O", 0.4738, 0.9909, 0.4825], ["O", 0.1984, 0.36, 0.7185], ["O", 0.1652, 0.82, 0.9073], ["O", 0.6965, 0.5581, 0.9637], ["O", 0.248, 0.219, 0.7898], ["Ta", 0.8524, 0.7176, 0.8515], ["O", 0.3376, 0.5748, 0.5252], ["O", 0.7634, 0.5573, 0.8787], ["O", 0.4694, 0.3025, 0.6374], ["O", 0.6058, 0.8421, 0.7777], ["Ge", 0.0212, 0.3211, 0.8959], ["O", 0.5522, 0.5927, 0.7518], ["O", 0.2207, 0.0288, 0.8541], ["O", 0.6245, 0.6204, 0.4438], ["O", 0.6292, 0.1191, 0.4386], ["O", 0.1205, 0.6165, 0.4371], ["Ta", 0.835, 0.3326, 0.7261], ["Ta", 0.5132, 0.9623, 0.5434], ["O", 0.5771, 0.5029, 0.8271], ["Ta", 0.7821, 0.2209, 0.5315], ["O", 0.0348, 0.6889, 0.9639], ["O", 0.7782, 0.6398, 0.802], ["O", 0.4394, 0.6989, 0.6974], ["Ta", 0.6051, 0.5764, 0.6929], ["Ta", 0.4477, 0.7531, 0.6327], ["O", 0.0829, 0.6007, 0.6324], ["O", 0.3959, 0.9613, 0.7576], ["O", 0.8893, 0.8708, 0.9922], ["Ta", 0.3478, 0.3326, 0.6778], ["O", 0.2545, 0.6019, 0.8708], ["Ta", 0.1131, 0.4899, 0.6754], ["O", 0.4491, 0.0803, 0.5841], ["Ta", 0.2576, 0.7279, 0.5395], ["Ta", 0.2569, 0.2102, 0.8489], ["O", 0.9659, 0.9978, 0.9073], ["Ta", 0.4128, 0.0066, 0.7015], ["O", 0.9572, 0.9622, 0.4708], ["O", 0.6381, 0.2821, 0.8572], ["O", 0.848, 0.0628, 0.5364], ["O", 0.696, 0.3163, 0.5726], ["O", 0.9052, 0.7948, 0.5474], ["O", 0.7246, 0.7029, 0.697], ["O", 0.3751, 0.8575, 0.5405], ["O", 0.3095, 0.4843, 0.7849], ["O", 0.1017, 0.62, 0.5358], ["O", 0.5792, 0.021, 0.7009], ["O", 0.344, 0.1636, 0.6959], ["Ta", 0.743, 0.1021, 0.6818], ["O", 0.4407, 0.3266, 0.5532], ["O", 0.9863, 0.2851, 0.7591], ["O", 0.2522, 0.5755, 0.9576], ["O", 0.3622, 0.8948, 0.661], ["O", 0.4174, 0.1478, 0.8727], ["O", 0.6177, 0.1306, 0.5374], ["O", 0.7813, 0.3886, 0.7835], ["O", 0.1361, 0.1987, 0.8949], ["O", 0.561, 0.6108, 0.6369], ["O", 0.8831, 0.3389, 0.8665], ["Ta", 0.5603, 0.1832, 0.9009], ["O", 0.1368, 0.8031, 0.577], ["O", 0.7692, 0.2744, 0.4747], ["O", 0.548, 0.7534, 0.954], ["O", 0.3765, 0.879, 0.9882], ["O", 0.7107, 0.4406, 0.6987], ["O", 0.3344, 0.6865, 0.5984], ["O", 0.2009, 0.5975, 0.7114], ["O", 0.0604, 0.5238, 0.7773], ["O", 0.7399, 0.0162, 0.9584], ["O", 0.791, 0.785, 0.4667], ["Ge", 0.8547, 0.7897, 0.6826], ["O", 0.3547, 0.3622, 0.8588], ["Ta", 0.6318, 0.6455, 0.9163], ["Ta", 0.1318, 0.3571, 0.7768], ["Ta", 0.3463, 0.4045, 0.5132], ["O", 0.1185, 0.3404, 0.8383], ["O", 0.863, 0.3969, 0.9916], ["O", 0.2246, 0.3926, 0.641], ["O", 0.9764, 0.7448, 0.7157], ["Ta", 0.3927, 0.5252, 0.8471], ["O", 0.178, 0.3912, 0.5358], ["Ta", 0.1409, 0.985, 0.9045], ["O", 0.8967, 0.7636, 0.631], ["O", 0.4698, 0.4483, 0.4713], ["O", 0.2406, 0.7747, 0.48], ["O", 0.9731, 0.2466, 0.9451]]}, "definitions": "The barrier for holes is the channel's valence edge less the insulator's, and that for electrons is the insulator's conduction edge less the channel's. By our own rule, the glass's valence edge passes over one filled level for every 20 anions, which in oxides usually puts it 0.2 to 0.7 eV under the highest, and with nitrogen can put it further. Its conduction edge passes over up to as many empty levels that are spread over fewer than ten atoms.", "notes_on_the_results": {"why_null": "Most of this design's stacks have no gap, so charge can cross their interfaces and pin the line-up. The mean barriers are left null, as are those of each stack with no gap."}, "run_times": ["r²SCAN and HSE06 on the channel's crystal in our DFT code (8 atoms): 26 s on 16 vCPUs (Intel Xeon).", "melt, quench and vibrations of the glass with PET-MAD, 6 runs (100 atoms): 2,168 to 2,248 s each on 4 vCPUs (AMD EPYC).", "r²SCAN relaxation of the glass in our DFT code, 6 runs (100 atoms): 132 to 803 s each on 16 vCPUs (AMD EPYC, Intel Xeon).", "levels of the glass in our DFT code, once with HSE06 and twice with dielectric-dependent PBE0, 6 runs (100 atoms): 270 to 568 s each on 16 vCPUs (AMD EPYC, Intel Xeon).", "melt and quench of the insulator on the channel with PET-MAD, 10 runs (211 atoms): 641 to 1,062 s each on 16 vCPUs (AMD EPYC, Intel Xeon).", "r²SCAN relaxation of the stack in our DFT code, 10 runs (211 atoms): 128 to 222 s each on 16 vCPUs (AMD EPYC, Intel Xeon)."]}